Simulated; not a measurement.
{"formula": "LiYCuIn", "space_group": "F-43m", "property": "optical response and colour of a metal", "method": {"name": "r²SCAN", "program": "dft", "known_error": "In our tests on 21 metals, its reflectance near 633 nm missed the measured one by 4 percentage points in the median, but by 19 to 28 in copper, TiN and AuAl₂, and in an earlier test by 38 in VN."}, "notes": ["The spectrum is that of independent particles, without local fields or spin–orbit coupling. The free electrons' damping isn't calculated, but taken as 0.1 eV. The transitions between bands are smeared by 0.1 eV, and their lifetimes, which would smooth peaks and dips, are left out.", "A reflectance is a flat surface's at normal incidence, and the colour is that of its mirror reflection in daylight. They and ε are means over polarisations. The film is free-standing and has that mean ε, and the sunlight is AM1.5G. The sphere is far smaller than the wavelength, and a value for a range is a mean over photon energy. The dip is the lowest clear local minimum from 390 to 750 nm, and its place is only rough.", "r²SCAN puts the filled d bands of Cu too high, so any transitions from them begin too low, in a true metal by some tenths of an eV.", "The lowest plasmon is taken as the first energy at which ε₁ rises through zero with an ε₂ under 2, or under 5 if that zero is sharp. The strongest peak of energy loss can lie far higher. Over 8 eV ε₁ often grazes zero, so the plasmon can be many eV wide, and another zero could have counted. Its energy hasn't been tested against measurement."], "structure": {"cell": {"a": 6.652}, "sites": [["Li", "4a", 0, 0, 0], ["Y", "4c", 0.25, 0.25, 0.25], ["Cu", "4b", 0.5, 0.5, 0.5], ["In", "4d", 0.75, 0.75, 0.75]], "relaxed_in": "r²SCAN", "starting_structure": "a calculated one from the Open Quantum Materials Database"}, "values": {"unscreened_plasma_energy_of_free_electrons_eV": 1.72, "lowest_plasmon_eV": 12.67, "interband_onset_eV": 0.55, "reflectance_percent": {"450 nm": 42, "550 nm": 43, "633 nm": 44, "650 nm": 44}, "permittivity_at_633_nm": {"ε1": 6.4, "ε2": 15}, "dip_in_reflectance": {"wavelength_nm": 450, "reflectance_percent": 42}, "interband_ε2": {"0.5 eV": 0.41, "0.75 eV": 20, "1 eV": 34, "1.25 eV": 27, "1.5 eV": 21, "2 eV": 15, "3 eV": 14, "5 eV": 8.2}, "colour_CIELAB": {"L*": 72, "a*": -1, "b*": 0, "C*": 1}, "sunlight_absorbed_by_an_opaque_piece_percent": 52, "daylight_through_a_10_nm_film_percent": 29, "absorption_of_a_small_sphere_in_water_um2_per_um3": {"400 to 700 nm": 13, "700 to 1350 nm": 5.0}, "mean_interband_ε2_from_800_to_2500_nm": 23}, "ground_state": {"method": "r²SCAN", "program": "dft", "energy_above_hull_meV_per_atom": 0, "magnetic_order": "none"}, "notes_on_the_results": {"notes": ["The mean ε₁ first rises through zero at 0.30 eV, but with an ε₂ of 11 that is too damped to count as a plasmon. The lowest zero that is sharp, or has little loss, is the plasmon at 12.67 eV.", "Up to 8 eV, the mean ε₂ of the transitions between bands has local peaks of 34 at 1.0 eV and 19 at 4.1 eV. It first reaches 1 at 0.55 eV. A clear window, in which it stays under 1 just above the plasmon, is looked for only where the plasmon lies under 5 eV.", "The absorption of a small sphere of it in water has no strong, clear peak between 0.5 and 5 eV, but rises to 65 μm² per μm³ by 5 eV. The sphere's plasmon needs ε₁ near −3.5 and a small ε₂."]}, "run_times": {"this_property": ["r²SCAN single point with independent-particle optics (4 atoms, 9×9×9 k-mesh, 52 bands, k·p interpolation between the k-points): 12 s on 4 vCPUs (Intel Xeon)."]}}